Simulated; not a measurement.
{"material": "amorphous Y₅₅Hf₂₀Zr₂₀Si₅ oxide", "nominal_atomic_percent": {"Hf": 7.34, "O": 63.3, "Si": 1.83, "Y": 20.18, "Zr": 7.34}, "how_its_cells_were_made": "The learned potential PET-MAD-S 1.6 cooled 6 melts of about 99 atoms (starting temperature 3700 to 4100 K) at 82 to 270 K/ps, with its pressure corrected to DFT's, to 45% of their starting temperature, and then to 300 K in a few ps. VASP, in r²SCAN+rVV10 without spin, then relaxed each glass's atoms and volume at 0 K. Springs kept the hot anions from pairing. So fast a quench leaves more disorder than a real glass has, and the composition may really crystallise or unmix.", "cell": "Number 5 of 6. One cell's values scatter about the glass's.", "atoms_in_the_cell": {"Hf": 7, "O": 62, "Si": 2, "Y": 20, "Zr": 7}, "structure": {"method": "A learned potential's quench, last relaxed in r²SCAN+rVV10 by our DFT code.", "cubic_cell_side_angstrom": 11.037, "positions_angstrom": {"Hf": [[7.97, 6.96, 6.84], [2.14, 6.57, 6.91], [10.46, 2.54, 2.96], [5.09, 3.67, 2.27], [2.09, 2.64, 1.08], [5.08, 8.65, 0.82], [3.12, 5.59, 10.69]], "O": [[9.79, 8.18, 10.33], [6.92, 6.83, 5.05], [0.51, 2.38, 4.79], [5.89, 0.68, 10.22], [5.08, 6.07, 10.28], [8.72, 1.57, 3.17], [0.69, 1.34, 1.81], [9.38, 6.77, 2.37], [4.06, 5.11, 3.58], [1.22, 7.17, 2.75], [1.16, 3.84, 2.54], [9.77, 3.32, 1.25], [1.26, 4.12, 10.9], [2.09, 7.88, 5.29], [10.29, 0.12, 7.3], [3.57, 4.2, 1.03], [3.19, 8.13, 8.08], [6.68, 4.91, 2.22], [7.05, 3.68, 5.05], [4.1, 6.58, 6.33], [8.38, 9.2, 3.31], [3.13, 0.2, 5.13], [1.56, 9.95, 7.3], [2.46, 1.83, 7.27], [1.3, 6.74, 0.1], [8.93, 8.71, 7.86], [3.42, 2.19, 2.64], [0.32, 7.31, 7.49], [7.46, 9.31, 10.01], [3.61, 7.18, 1.15], [8.81, 11.01, 0.61], [6.72, 7.55, 0.98], [0.09, 1.86, 9.96], [5.94, 10.29, 1.71], [9.63, 5.42, 10.81], [4.51, 10.79, 7.7], [5.9, 3.1, 0.45], [2.1, 5.72, 8.79], [1.54, 4.86, 5.96], [6.03, 1.92, 2.89], [8.91, 2.28, 6.46], [10.75, 4.16, 8.45], [9.91, 4.32, 3.92], [7.77, 0.58, 8.11], [0.07, 9.93, 5.02], [10.92, 9.33, 1.71], [3.28, 9.5, 1.97], [7.77, 6.86, 9.08], [4.26, 3.14, 5.39], [1.44, 9.73, 10.59], [5.54, 2.41, 7.89], [7.92, 3.56, 9.7], [3.73, 4.0, 9.37], [3.02, 1.67, 10.47], [6.36, 5.51, 7.39], [8.87, 5.24, 6.66], [4.78, 8.9, 4.23], [6.3, 8.68, 7.19], [9.37, 7.83, 5.57], [5.73, 0.51, 5.09], [8.21, 0.01, 5.58], [4.78, 9.14, 9.96]], "Si": [[8.52, 8.29, 9.37], [8.83, 0.69, 6.91]], "Y": [[7.45, 3.63, 7.6], [0.0, 6.34, 9.41], [6.96, 9.23, 4.84], [7.12, 5.5, 0.03], [1.73, 3.21, 8.86], [5.14, 7.13, 8.38], [2.41, 3.61, 4.33], [10.87, 0.07, 0.2], [10.52, 4.02, 6.08], [1.11, 0.59, 5.91], [2.84, 10.1, 9.06], [11.01, 5.5, 1.62], [7.09, 1.08, 1.06], [8.15, 5.57, 3.69], [3.33, 7.25, 3.51], [8.51, 8.87, 1.24], [5.35, 5.1, 5.47], [10.47, 8.37, 3.67], [3.66, 9.21, 6.12], [4.35, 0.08, 3.21]], "Zr": [[6.29, 10.41, 8.75], [1.66, 8.49, 1.13], [9.85, 3.44, 10.25], [7.33, 1.76, 4.55], [4.32, 1.48, 6.46], [4.85, 2.46, 9.88], [10.72, 9.09, 6.79]]}}, "density": {"method": "The volume that VASP's r²SCAN+rVV10 gave after the learned potential's quench.", "known_error": "It was 4% from the measured density (root mean square) in 45 oxide glasses and dense films.", "g_per_cm3": 5.82}, "thermal_conductivity": {"method": "Calculated by the harmonic theory of Allen and Feldman, in r²SCAN+rVV10 without spin, by our plane-wave PAW DFT code. That relaxed the cell's atoms again at its volume, to 0.003 eV/Å, and found its force constants by perturbation theory, at 500 eV and Γ. They were interpolated to 4×4×4 wavevectors, with the long-ranged forces of the Born charges. A mode's diffusivity sums its couplings to the others by the heat flux, and we gave that sum's delta function a Gaussian's standard deviation of 1.1 meV, which is four spacings of the lower half of the modes. The modes have Bose–Einstein statistics, and the structure is frozen at every temperature. Anharmonicity, the long free paths of sound waves, any electrons' heat and a film's interfaces are left out.", "known_error": "It usually reads low, and it failed its check on films. For about 55 bulk oxide glasses at room temperature, it gave a median 0.8 of the measured value, and 0.65 to 1.1 for eight in ten. About a quarter of those were measured as diffusivities, which we multiplied by our own heat capacities. For 19 oxide and nitride films the median was 0.8 too, but that range was 0.5 to 1.6, and it predicted the changes between one laboratory's films no better than assuming none. In–Zn and In–Ga–Zn oxides read 0.45 to 0.75, and no oxide of Hf or Zr could be checked. Other temperatures are nearly unchecked, and the cold values can be much lower still, as Si₃N₄'s was at 100 K.", "at_300_k_w_per_m_k": 0.873, "along_x_y_and_z_at_300_k_w_per_m_k": [0.934, 0.825, 0.86], "by_temperature_w_per_m_k": {"100 K": 0.461, "150 K": 0.628, "200 K": 0.742, "250 K": 0.82, "300 K": 0.873, "400 K": 0.938, "500 K": 0.972, "600 K": 0.993}}, "dielectric_response": {"method": "Perturbation theory in r²SCAN+rVV10 by our DFT code, on a shifted 2×2×2 mesh, with the ions' part from the harmonic modes at Γ. One soft mode can dominate that part in a cell.", "known_error": "These weren't themselves checked against measurements. In 356 oxide cells both constants were a median 2% above those of a method in VASP, whose static constant erred by about 25% against measured oxides. That one was 1.6 to 1.8 times too high for five of nine films with much La or Zr, and only 0.4 to 0.6 of the four highest measured constants, those of Nb₂O₅, SrTa₂O₆, LaLuO₃ and a bismuth borate.", "electronic_dielectric_constant": 3.99, "static_dielectric_constant": 19.6, "mean_born_charges_e": {"Hf": 4.77, "O": -2.43, "Si": 3.27, "Y": 3.82, "Zr": 4.87}}, "notes_on_the_results": {"remarks": ["1 of the 6 melts showed Bragg peaks at first, and ended amorphous only when cooled again, faster."]}, "run_times": ["r²SCAN+rVV10 relaxation, perturbation theory with a field and Allen–Feldman sums in our DFT code (98 atoms): 744 s on 16 vCPUs (AMD EPYC)."]}